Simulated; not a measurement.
{"property": "hyperfine couplings of a paramagnetic defect, as ESR and ENDOR would see them", "host": "rutile TiO₂", "formula": "TiO2", "defect": "Co on a site of Ti", "symbol": "Co_Ti", "charge": 0, "spin_S": "1/2", "method": "Every coupling is calculated by DFT, and not measured, in the plane-wave PAW program VASP 6.6.1 (a patched build), with the tensors as in Szász, Hornos, Marsman and Gali (Phys. Rev. B 88, 075202). Each is under its method's name: the screened hybrid HSE06; DD-PBE0, an unscreened hybrid with a share of 1/ε∞ = 0.143 of exact exchange (with ε∞ from r²SCAN in our DFT code); the meta-GGA r²SCAN; or the GGA PBEsol. With less exact exchange a trapped carrier tends to spread further. The cell has 144 sites, on r²SCAN's lattice from our DFT code, with the Γ point alone, a cutoff of 400 eV and the PAW files Co_pv, O and Ti_sv. The starting structure and the spin came from an earlier search over sites, shapes and spins, in r²SCAN and HSE06 in our DFT code. HSE06 relaxed it at that spin, aiming at forces under 0.05 eV/Å. Each method was then made self-consistent at that one structure and spin, from HSE06's orbitals. The contact term includes VASP's perturbative term for the core's polarisation at Co, O and Ti, which VASP finds with a GGA's potential in every method. The calculation is scalar-relativistic, with no spin–orbit coupling, and so has no g shift and no orbital term. It has no vibrations either. Nuclear spins, moments and abundances are from EasySpin's table, after Stone (IAEA INDC(NDS)-0658 and 0650).", "lab_check": "For transition-metal guests' own nuclei, the method missed its check against 28 measured couplings: HSE06's median error in a coupling's size was 39%, with 8 within 30%. DD-PBE0's was 39%, r²SCAN's 51% and PBEsol's 48%. Even the 16 d³ and d⁵ ions of V to Fe, which have little orbital moment, were all too small in size in HSE06, by 30 to 57%. The 5 d⁷ and d⁸ ions of Co, Ni and Cu, whose orbital term is left out, were all too large, by 15 to 216%. For nuclei other than transition-metal guests' own, the method passed its check against 73 measured couplings of 45 centres: HSE06's median error in a coupling's size was 7%, with 65 within 30%. DD-PBE0's was 7%, r²SCAN's 10% and PBEsol's 19%. HSE06's median error in 16 measured quadrupole couplings' sizes was 8%, and 58 of 71 centres had the point group of their source's model. Signs weren't checked, and many of the measured values were read from abstracts or from others' tables. Another 8 measured centres have no finished calculation.", "known_error": "In tests in HSE06 on a few centres, the largest coupling of the atom with the most spin changed by up to 7% in a cell twice as large (5 centres, in SiC, AlN, Si₃N₄ and HfO₂), by up to 3% with a higher cutoff and finer grids (9 centres), and by under 1% when relaxed further (10). In the first two of those tests, weaker couplings changed by up to 11% and 6%. All of those were at the Γ point. For five more centres in smaller cells of InGaZnO₄, In₂O₃ and ZnO, three of them at a mean-value point, the higher cutoff and finer grids changed none by over 4%. In narrower gaps the spin reaches further, and the errors are larger: for Se⁺ in Si, in PBEsol, 512 sites on a mesh changed the nearest Si's coupling by about 20%, and a weaker one by over a factor of two. Each PAW file was tested on a few small radicals or free ions, against all-electron X2C in PySCF in the same functional, with the coupling's operator by our own code. Each isotope below has VASP's error in a for the worst test with s-like spin, and for the worst with pure p or d spin, whose a comes from polarisation alone, where there was such a test. Those errors are percentages of the all-electron HSE06 value, and a positive one lies on the side away from zero. With p or d spin, much of r²SCAN's and PBEsol's difference from HSE06 in a is this error in the core's treatment, so b and the atoms' spins compare the functionals more fairly. The field gradients weren't tested in that way. Quadrupole couplings of B, Zn, Ga, Ge and In may be somewhat off. Searching 47 defects again, with three times the random moves, found a state that was over 0.1 eV lower at 5 of their 154 stable charges (3%), all in oxides.", "definitions": "Couplings are for H = S·A·I, with the state's whole spin S, and include the sign of the isotope's magnetic moment. The isotropic part a is the contact term. The axial part b is half of the dipolar principal value of largest size, so an axial tensor has a + 2b along its axis and a − b across it. At g = 2, 28.0 MHz splits a line by 1 mT. Vzz is the electric field gradient's principal value of largest size, and η is |Vxx − Vyy|/|Vzz|. In the methods other than HSE06, b and Vzz are from the principal values whose axes lie nearest to HSE06's. An atom's spin is the net spin, in electrons, of all the space that is nearer to it than to any other atom, so a vacancy's is shared among its neighbours. The parts by angular momentum are those within its PAW sphere, which misses much of a diffuse orbital and can take in some of a neighbour's. Places are in Å from the defect's middle. They and the axes are in the Cartesian frame of the primitive cell below. A small v is a vacancy.", "notes": ["The search met a lower state, at this charge or another, in which the host had rearranged further or another defect had formed. That state wasn't taken as a start.", "Another state, with S = 5/2, was relaxed too, and in HSE06 lies 0.19 eV above this one.", "Spin lies in the d shell of Co. Except in high-spin d⁵ and octahedral d³, the missing orbital term can change its couplings by up to a factor of three, or even their sign."], "structure_in_HSE06": {"in_words": "One Co lies on a 6-fold site of Ti, with 6 O at 1.85 to 1.91 Å.", "atoms_as_element_x_y_z_spin": ["Co 0.00 0.00 0.00 1.04", "O -1.31 -1.31 -0.01 0.03", "O -0.85 0.89 -1.44 -0.02", "O 0.89 -0.86 -1.43 -0.02", "O 0.89 -0.86 1.44 -0.02", "O -0.87 0.89 1.43 -0.02", "O 1.35 1.35 0.00 0.01"]}, "spin_on_all_atoms_by_element": {"HSE06": {"Co": 1.04, "O": -0.04, "Ti": -0.01}, "DD-PBE0": {"Co": 0.88, "O": 0.14, "Ti": -0.02}, "r²SCAN": {"Co": 0.83, "O": 0.2, "Ti": -0.03}, "PBEsol": {"Co": 0.68, "O": 0.35, "Ti": -0.03}}, "isotopes": {"⁵⁹Co": {"I": "7/2", "γ/2π_MHz/T": 10.077, "Q_barn": 0.42, "natural_abundance_percent": 100.0, "tests_on_radicals": {"with pure d spin": {"all_electron_a_in_HSE06_MHz": -307, "VASP's_error_percent": {"HSE06": 6, "r²SCAN": 34, "PBEsol": 7}}}}, "¹⁷O": {"I": "5/2", "γ/2π_MHz/T": -5.774, "Q_barn": -0.0256, "natural_abundance_percent": 0.038, "tests_on_radicals": {"with s-like spin": {"all_electron_a_in_HSE06_MHz": -275, "VASP's_error_percent": {"HSE06": 3, "r²SCAN": 15, "PBEsol": 6}}, "with pure p spin": {"all_electron_a_in_HSE06_MHz": -58.8, "VASP's_error_percent": {"HSE06": 5, "r²SCAN": 69, "PBEsol": 19}}, "VASP's_error_in_b_in_HSE06_percent": 2}}, "⁴⁷Ti": {"I": "5/2", "γ/2π_MHz/T": -2.404, "Q_barn": 0.302, "natural_abundance_percent": 7.44, "tests_on_radicals": {"with pure d spin": {"all_electron_a_in_HSE06_MHz": 54.8, "VASP's_error_percent": {"HSE06": 21, "r²SCAN": -7}}, "with s-like spin": {"all_electron_a_in_HSE06_MHz": -40.1, "VASP's_error_percent": {"HSE06": -18, "r²SCAN": 28, "PBEsol": -20}}, "VASP's_error_in_b_in_HSE06_percent": 6}}}, "about_the_shells": "No symmetry was imposed on the runs. The approximate point group has those of the crystal's operations that keep the nearby atoms within 0.07 Å (0.2 Å in a flexible network, if its bonds match), and the main spins and their couplings within 15%, in HSE06 or on a mesh if one was run. Spins and tensors are averaged over it, since the supercell and its k-point often have less symmetry than the defect. Where they split like nuclei by more than that, the group found is too low. A shell is the nuclei of one element that lie about as far from the defect's middle and whose principal values match within about 5% of the largest, by symmetry or by chance. Its values are their mean, and its place, neighbours and axis are those of one of them. Only the defect's own atoms, those with the most spin and the most strongly coupled are given, and none that lies nearly as close to the defect's image in the next cell. The values are for one frozen structure, whose spin can be gathered on fewer atoms than ESR finds. A real centre that hops or tunnels between like distortions shows their average, and one on another of the host's sites may differ.", "approximate_point_group": "C1", "shells": [{"nucleus": "⁵⁹Co", "count": 1, "role": "the defect's own and the one with the most spin in HSE06", "place_Å": "0.00 0.00 0.00", "neighbours": "6 O at 1.85 to 1.91 Å", "spin_on_each_atom": {"HSE06": 1.044, "DD-PBE0": 0.88, "r²SCAN": 0.827, "PBEsol": 0.682}, "spin_in_its_sphere_in_HSE06": {"s": 0.006, "p": 0.013, "d": 1.019}, "isotropic_a_MHz": {"HSE06": -113, "DD-PBE0": -115, "r²SCAN": -103, "PBEsol": -102}, "core's_part_of_a_in_HSE06_MHz": -274, "axial_b_MHz": {"HSE06": -126, "DD-PBE0": -123, "r²SCAN": -87.0, "PBEsol": -117}, "principal_values_in_HSE06_MHz": [-365, 41.4, -15.8], "axis_of_b_in_HSE06": "0.01 -0.01 1.00", "quadrupole_coupling_eQVzz/h_MHz": {"HSE06": -134, "DD-PBE0": -123, "r²SCAN": -110, "PBEsol": -100}, "η_in_HSE06": 0.33}, {"nucleus": "¹⁷O", "count": 1, "place_Å": "-1.31 -1.31 -0.01", "from_the_nearest_atom_with_the_most_spin_Å": 1.85, "neighbours": "1 Co at 1.85 Å and 2 Ti at 1.96 to 2.06 Å", "spin_on_each_atom": {"HSE06": 0.029, "DD-PBE0": 0.066, "r²SCAN": 0.075, "PBEsol": 0.08}, "spin_in_its_sphere_in_HSE06": {"p": 0.022}, "isotropic_a_MHz": {"HSE06": -0.96, "DD-PBE0": -2.73, "r²SCAN": -7.04, "PBEsol": -2.09}, "core's_part_of_a_in_HSE06_MHz": 4.13, "axial_b_MHz": {"HSE06": -14.8, "DD-PBE0": -16.2, "r²SCAN": -16.0, "PBEsol": -14.5}, "principal_values_in_HSE06_MHz": [-30.5, 22.3, 5.33], "axis_of_b_in_HSE06": "-0.71 0.71 0.00", "quadrupole_coupling_eQVzz/h_MHz": {"HSE06": -6.12, "DD-PBE0": -5.58, "r²SCAN": -5.28, "PBEsol": -5.05}, "η_in_HSE06": 0.15}, {"nucleus": "¹⁷O", "count": 1, "place_Å": "1.35 1.35 0.00", "from_the_nearest_atom_with_the_most_spin_Å": 1.91, "neighbours": "1 Co at 1.91 Å and 2 Ti at 1.93 to 2.00 Å", "spin_on_each_atom": {"HSE06": 0.007, "DD-PBE0": 0.026, "r²SCAN": 0.032, "PBEsol": 0.034}, "spin_in_its_sphere_in_HSE06": {"p": 0.004}, "isotropic_a_MHz": {"HSE06": 1.05, "DD-PBE0": 0.11, "r²SCAN": -1.84, "PBEsol": 0.11}, "core's_part_of_a_in_HSE06_MHz": 1.01, "axial_b_MHz": {"HSE06": -8.21, "DD-PBE0": -8.39, "r²SCAN": -8.34, "PBEsol": -7.05}, "principal_values_in_HSE06_MHz": [-15.4, 14.7, 3.78], "axis_of_b_in_HSE06": "-0.71 0.71 0.00", "quadrupole_coupling_eQVzz/h_MHz": {"HSE06": -5.33, "DD-PBE0": -5.05, "r²SCAN": -4.83, "PBEsol": -4.69}, "η_in_HSE06": 0.24}, {"nucleus": "¹⁷O", "count": 3, "place_Å": "-0.85 0.89 -1.44", "from_the_nearest_atom_with_the_most_spin_Å": 1.89, "neighbours": "1 Co at 1.89 Å and 2 Ti at 1.92 to 1.98 Å", "spin_on_each_atom": {"HSE06": -0.021, "DD-PBE0": 0.002, "r²SCAN": 0.009, "PBEsol": 0.028}, "spin_in_its_sphere_in_HSE06": {"p": -0.019}, "isotropic_a_MHz": {"HSE06": -1.08, "DD-PBE0": -2.02, "r²SCAN": -2.74, "PBEsol": -2.3}, "core's_part_of_a_in_HSE06_MHz": -2.95, "axial_b_MHz": {"HSE06": 7.4, "DD-PBE0": 5.75, "r²SCAN": 5.7, "PBEsol": 4.78}, "principal_values_in_HSE06_MHz": [13.7, -13.6, -3.31], "axis_of_b_in_HSE06": "0.26 -0.35 0.90", "quadrupole_coupling_eQVzz/h_MHz": {"HSE06": -5.73, "DD-PBE0": -5.39, "r²SCAN": -5.19, "PBEsol": -4.86}, "η_in_HSE06": 0.46}, {"nucleus": "¹⁷O", "count": 1, "place_Å": "-0.87 0.89 1.43", "from_the_nearest_atom_with_the_most_spin_Å": 1.89, "neighbours": "2 Ti at 1.87 to 2.07 Å and 1 Co at 1.89 Å", "spin_on_each_atom": {"HSE06": -0.019, "DD-PBE0": 0.003, "r²SCAN": 0.011, "PBEsol": 0.029}, "spin_in_its_sphere_in_HSE06": {"p": -0.018}, "isotropic_a_MHz": {"HSE06": -1.1, "DD-PBE0": -1.92, "r²SCAN": -2.44, "PBEsol": -2.26}, "core's_part_of_a_in_HSE06_MHz": -2.72, "axial_b_MHz": {"HSE06": 7.23, "DD-PBE0": 5.67, "r²SCAN": 5.6, "PBEsol": 4.78}, "principal_values_in_HSE06_MHz": [-13.9, 13.4, -2.78], "axis_of_b_in_HSE06": "-0.29 0.37 0.88", "quadrupole_coupling_eQVzz/h_MHz": {"HSE06": -5.84, "DD-PBE0": -5.5, "r²SCAN": -5.29, "PBEsol": -4.98}, "η_in_HSE06": 0.41}, {"nucleus": "¹⁷O", "count": 1, "place_Å": "-3.67 -0.87 -1.47", "from_the_nearest_atom_with_the_most_spin_Å": 4.05, "neighbours": "3 Ti at 1.94 to 1.96 Å", "spin_on_each_atom": {"HSE06": 0.003, "DD-PBE0": 0.004, "r²SCAN": 0.005, "PBEsol": 0.005}, "spin_in_its_sphere_in_HSE06": {"p": 0.002}, "isotropic_a_MHz": {"HSE06": -0.44, "DD-PBE0": -0.43, "r²SCAN": -0.77, "PBEsol": -0.26}, "core's_part_of_a_in_HSE06_MHz": 0.38, "axial_b_MHz": {"HSE06": -0.6, "DD-PBE0": -0.82, "r²SCAN": -0.91, "PBEsol": -0.94}, "principal_values_in_HSE06_MHz": [-1.64, 0.16, 0.16], "axis_of_b_in_HSE06": "0.78 0.31 0.54", "quadrupole_coupling_eQVzz/h_MHz": {"HSE06": 1.75, "DD-PBE0": 1.5, "r²SCAN": 1.4, "PBEsol": 1.09}, "η_in_HSE06": 0.76}, {"nucleus": "¹⁷O", "count": 1, "place_Å": "-0.87 -3.67 -1.48", "from_the_nearest_atom_with_the_most_spin_Å": 4.05, "neighbours": "3 Ti at 1.92 to 2.01 Å", "spin_on_each_atom": {"HSE06": 0.002, "DD-PBE0": 0.004, "r²SCAN": 0.004, "PBEsol": 0.005}, "spin_in_its_sphere_in_HSE06": {"p": 0.002}, "isotropic_a_MHz": {"HSE06": -0.44, "DD-PBE0": -0.44, "r²SCAN": -0.74, "PBEsol": -0.29}, "core's_part_of_a_in_HSE06_MHz": 0.33, "axial_b_MHz": {"HSE06": -0.54, "DD-PBE0": -0.72, "r²SCAN": -0.81, "PBEsol": -0.83}, "principal_values_in_HSE06_MHz": [-1.52, 0.1, 0.1], "axis_of_b_in_HSE06": "0.26 0.80 0.54", "quadrupole_coupling_eQVzz/h_MHz": {"HSE06": 1.7, "DD-PBE0": 1.44, "r²SCAN": 1.34, "PBEsol": 1.01}, "η_in_HSE06": 0.94}, {"nucleus": "⁴⁷Ti", "count": 1, "place_Å": "-2.28 -2.24 -1.44", "from_the_nearest_atom_with_the_most_spin_Å": 3.5, "neighbours": "6 O at 1.88 to 2.01 Å", "spin_on_each_atom": {"HSE06": -0.001, "DD-PBE0": -0.001, "r²SCAN": -0.003, "PBEsol": 0.0}, "spin_in_its_sphere_in_HSE06": {"p": -0.001, "d": -0.001}, "isotropic_a_MHz": {"HSE06": 0.89, "DD-PBE0": 0.81, "r²SCAN": 1.16, "PBEsol": 0.73}, "core's_part_of_a_in_HSE06_MHz": -0.05, "axial_b_MHz": {"HSE06": 0.08, "DD-PBE0": 0.02, "r²SCAN": 0.02, "PBEsol": -0.03}, "principal_values_in_HSE06_MHz": [1.05, 0.83, 0.8], "axis_of_b_in_HSE06": "0.36 0.41 0.84", "quadrupole_coupling_eQVzz/h_MHz": {"HSE06": -22.3, "DD-PBE0": -21.6, "r²SCAN": -21.6, "PBEsol": -20.1}, "η_in_HSE06": 0.05}], "agreement_between_methods": {"about": "Each is against HSE06. The overlap is 1 − Σ|s − s′|/Σ(|s| + |s′|) over all atoms, and is 1 where their spins are the same. The counts and the mean are over the shells above that have a principal value of 5 MHz or more in HSE06, and the mean is of the changes' sizes, in the principal value whose axis lies nearest to that of HSE06's largest.", "DD-PBE0": {"overlap_of_the_atoms'_spins": 0.84, "shells_with_the_same_sign_of_a": "5 of 5", "same_strongest_shell": true, "mean_change_in_the_largest_principal_value_percent": 12}, "r²SCAN": {"overlap_of_the_atoms'_spins": 0.79, "shells_with_the_same_sign_of_a": "4 of 5", "same_strongest_shell": true, "mean_change_in_the_largest_principal_value_percent": 24}, "PBEsol": {"overlap_of_the_atoms'_spins": 0.66, "shells_with_the_same_sign_of_a": "5 of 5", "same_strongest_shell": true, "mean_change_in_the_largest_principal_value_percent": 18}}, "host_crystal": {"space_group": "P4_2/mnm", "primitive_cell_Å": ["0.0000 0.0000 2.9532", "4.5962 0.0000 0.0000", "0.0000 4.5962 0.0000"], "supercell_matrix": [[3, 0, 2], [-3, 2, 0], [-3, 0, 2]], "nearest_image_Å": 12.8}, "run_times": ["a rough start in PBEsol or PBEsol+U, an HSE06 relaxation, and the couplings in HSE06 and then in the three other methods, in VASP (144 atoms): 11,140 s on 16 vCPUs (Intel Xeon).", "a rough start in PBEsol or PBEsol+U and an HSE06 relaxation of the other state, in VASP (144 atoms): 4,098 s on 16 vCPUs (Intel Xeon)."]}